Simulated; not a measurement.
{"series": "Responses to fields and strains: Al0.75Sc0.25N with n B on cation sites, in a cell of 48 formula units, as a film at -1% strain", "what_changes": "the number n", "about": "These values are gathered from the members' own records, and the series may have further members that aren't given here. A pair of members is compared in the methods that have both. The methods disagree on it if two put it in opposite orders, each by more than any stated margin, and it's otherwise too close to tell if one is within that margin. Signs are counted likewise. A percentage is null where the mean size is within the margin. Agreement between methods doesn't show that they're right.", "quantities": [{"quantity": "the wurtzite phase's static permittivity along c", "methods_and_checks": ["DFT, for one domain at 0 K, from structures that the learned potential PET-MAD proposed. Each functional has its own relaxations. Against measurements, the static permittivity of stress-free cells in r²SCAN+rVV10 had errors of −35 to +15% (9 values) in AlN and its alloys."], "members": [{"member": "n = 0 (Al36Sc12N48)", "r²SCAN+rVV10": 11.41, "r²SCAN": 11.44, "PBEsol": 12.16, "LDA": 11.94}, {"member": "n = 4 (Al32Sc12B4N48)", "r²SCAN+rVV10": 11.69, "r²SCAN": 11.72, "PBEsol": 12.51, "LDA": 12.29}], "agreement": {"margin": 0.05, "all methods": {"on_each_member's_sign": {"agree": 2, "disagree": 0}, "on_each_pair's_order": {"agree": 1, "disagree": 0}}, "r²SCAN against r²SCAN+rVV10": {"on_each_member's_sign": {"agree": 2, "disagree": 0}, "on_each_pair's_order": {"agree": 1, "disagree": 0}, "mean_difference": 0.03, "mean_absolute_difference_as_percent_of_the_mean_size": 0.3, "mean_absolute_difference_in_changes_between_members_as_percent_of_their_mean_size": 0.0}, "PBEsol against r²SCAN+rVV10": {"on_each_member's_sign": {"agree": 2, "disagree": 0}, "on_each_pair's_order": {"agree": 1, "disagree": 0}, "mean_difference": 0.785, "mean_absolute_difference_as_percent_of_the_mean_size": 6.8, "mean_absolute_difference_in_changes_between_members_as_percent_of_their_mean_size": 25.0}, "LDA against r²SCAN+rVV10": {"on_each_member's_sign": {"agree": 2, "disagree": 0}, "on_each_pair's_order": {"agree": 1, "disagree": 0}, "mean_difference": 0.565, "mean_absolute_difference_as_percent_of_the_mean_size": 4.9, "mean_absolute_difference_in_changes_between_members_as_percent_of_their_mean_size": 25.0}}}, {"quantity": "the wurtzite phase's e33, in C/m²", "methods_and_checks": ["DFT, for one domain at 0 K, from structures that the learned potential PET-MAD proposed. Each functional has its own relaxations. Against measurements, the constants e of stress-free cells in r²SCAN+rVV10 had errors of −13 to +24% (14 values) in AlN and its alloys."], "members": [{"member": "n = 0 (Al36Sc12N48)", "r²SCAN+rVV10": 1.95, "r²SCAN": 1.88, "PBEsol": 2.03, "LDA": 2.15}, {"member": "n = 4 (Al32Sc12B4N48)", "r²SCAN+rVV10": 1.96, "r²SCAN": 1.88, "PBEsol": 2.08, "LDA": 2.22}], "agreement": {"margin": 0.015, "all methods": {"on_each_member's_sign": {"agree": 2, "disagree": 0}, "on_each_pair's_order": {"agree": 0, "disagree": 0, "too_close_to_tell": 1}}, "r²SCAN against r²SCAN+rVV10": {"on_each_member's_sign": {"agree": 2, "disagree": 0}, "on_each_pair's_order": {"agree": 0, "disagree": 0, "too_close_to_tell": 1}, "mean_difference": -0.075, "mean_absolute_difference_as_percent_of_the_mean_size": 3.8, "mean_absolute_difference_in_changes_between_members_as_percent_of_their_mean_size": null}, "PBEsol against r²SCAN+rVV10": {"on_each_member's_sign": {"agree": 2, "disagree": 0}, "on_each_pair's_order": {"agree": 0, "disagree": 0, "too_close_to_tell": 1}, "mean_difference": 0.1, "mean_absolute_difference_as_percent_of_the_mean_size": 5.1, "mean_absolute_difference_in_changes_between_members_as_percent_of_their_mean_size": null}, "LDA against r²SCAN+rVV10": {"on_each_member's_sign": {"agree": 2, "disagree": 0}, "on_each_pair's_order": {"agree": 0, "disagree": 0, "too_close_to_tell": 1}, "mean_difference": 0.23, "mean_absolute_difference_as_percent_of_the_mean_size": 11.8, "mean_absolute_difference_in_changes_between_members_as_percent_of_their_mean_size": null}}}, {"quantity": "the wurtzite phase's d33 with its plane clamped, in pm/V", "methods_and_checks": ["DFT, for one domain at 0 K, from structures that the learned potential PET-MAD proposed. Each functional has its own relaxations. Against measurements, the constants d of stress-free cells in r²SCAN+rVV10 had errors of −22 to +28% (9 values) in AlN and its alloys."], "members": [{"member": "n = 0 (Al36Sc12N48)", "r²SCAN+rVV10": 7.1, "r²SCAN": 6.79, "PBEsol": 8.1, "LDA": 8.34}, {"member": "n = 4 (Al32Sc12B4N48)", "r²SCAN+rVV10": 7.3, "r²SCAN": 6.91, "PBEsol": 8.52, "LDA": 8.9}], "agreement": {"margin": 0.05, "all methods": {"on_each_member's_sign": {"agree": 2, "disagree": 0}, "on_each_pair's_order": {"agree": 1, "disagree": 0}}, "r²SCAN against r²SCAN+rVV10": {"on_each_member's_sign": {"agree": 2, "disagree": 0}, "on_each_pair's_order": {"agree": 1, "disagree": 0}, "mean_difference": -0.35, "mean_absolute_difference_as_percent_of_the_mean_size": 4.9, "mean_absolute_difference_in_changes_between_members_as_percent_of_their_mean_size": 40.0}, "PBEsol against r²SCAN+rVV10": {"on_each_member's_sign": {"agree": 2, "disagree": 0}, "on_each_pair's_order": {"agree": 1, "disagree": 0}, "mean_difference": 1.11, "mean_absolute_difference_as_percent_of_the_mean_size": 15.4, "mean_absolute_difference_in_changes_between_members_as_percent_of_their_mean_size": 110.0}, "LDA against r²SCAN+rVV10": {"on_each_member's_sign": {"agree": 2, "disagree": 0}, "on_each_pair's_order": {"agree": 1, "disagree": 0}, "mean_difference": 1.42, "mean_absolute_difference_as_percent_of_the_mean_size": 19.7, "mean_absolute_difference_in_changes_between_members_as_percent_of_their_mean_size": 180.0}}}, {"quantity": "the wurtzite phase's thickness coupling kt², in %", "methods_and_checks": ["DFT, for one domain at 0 K, from structures that the learned potential PET-MAD proposed. Each functional has its own relaxations. Against measurements, the coupling of stress-free cells in r²SCAN+rVV10 had errors of −4 to +94% (7 values) in AlN and its alloys."], "members": [{"member": "n = 0 (Al36Sc12N48)", "r²SCAN+rVV10": 12.0, "r²SCAN": 11.2, "PBEsol": 13.3, "LDA": 14.5}, {"member": "n = 4 (Al32Sc12B4N48)", "r²SCAN+rVV10": 12.2, "r²SCAN": 11.1, "PBEsol": 13.8, "LDA": 15.4}], "agreement": {"margin": 0.15, "all methods": {"on_each_member's_sign": {"agree": 2, "disagree": 0}, "on_each_pair's_order": {"agree": 0, "disagree": 0, "too_close_to_tell": 1}}, "r²SCAN against r²SCAN+rVV10": {"on_each_member's_sign": {"agree": 2, "disagree": 0}, "on_each_pair's_order": {"agree": 0, "disagree": 0, "too_close_to_tell": 1}, "mean_difference": -0.95, "mean_absolute_difference_as_percent_of_the_mean_size": 7.9, "mean_absolute_difference_in_changes_between_members_as_percent_of_their_mean_size": 150.0}, "PBEsol against r²SCAN+rVV10": {"on_each_member's_sign": {"agree": 2, "disagree": 0}, "on_each_pair's_order": {"agree": 1, "disagree": 0}, "mean_difference": 1.45, "mean_absolute_difference_as_percent_of_the_mean_size": 12.0, "mean_absolute_difference_in_changes_between_members_as_percent_of_their_mean_size": 150.0}, "LDA against r²SCAN+rVV10": {"on_each_member's_sign": {"agree": 2, "disagree": 0}, "on_each_pair's_order": {"agree": 1, "disagree": 0}, "mean_difference": 2.85, "mean_absolute_difference_as_percent_of_the_mean_size": 23.6, "mean_absolute_difference_in_changes_between_members_as_percent_of_their_mean_size": 350.0}}}, {"quantity": "the wurtzite phase's C33, in GPa", "methods_and_checks": ["DFT, for one domain at 0 K, from structures that the learned potential PET-MAD proposed. Each functional has its own relaxations. Against measurements, the stiffness of stress-free cells in r²SCAN+rVV10 had errors of −16 to +14% (19 values) in AlN and its alloys."], "members": [{"member": "n = 0 (Al36Sc12N48)", "r²SCAN+rVV10": 275.0, "r²SCAN": 276.0, "PBEsol": 251.0, "LDA": 258.0}, {"member": "n = 4 (Al32Sc12B4N48)", "r²SCAN+rVV10": 269.0, "r²SCAN": 272.0, "PBEsol": 244.0, "LDA": 250.0}], "agreement": {"margin": 1.5, "all methods": {"on_each_member's_sign": {"agree": 2, "disagree": 0}, "on_each_pair's_order": {"agree": 1, "disagree": 0}}, "r²SCAN against r²SCAN+rVV10": {"on_each_member's_sign": {"agree": 2, "disagree": 0}, "on_each_pair's_order": {"agree": 1, "disagree": 0}, "mean_difference": 2.0, "mean_absolute_difference_as_percent_of_the_mean_size": 0.7, "mean_absolute_difference_in_changes_between_members_as_percent_of_their_mean_size": 33.3}, "PBEsol against r²SCAN+rVV10": {"on_each_member's_sign": {"agree": 2, "disagree": 0}, "on_each_pair's_order": {"agree": 1, "disagree": 0}, "mean_difference": -24.5, "mean_absolute_difference_as_percent_of_the_mean_size": 9.0, "mean_absolute_difference_in_changes_between_members_as_percent_of_their_mean_size": 16.7}, "LDA against r²SCAN+rVV10": {"on_each_member's_sign": {"agree": 2, "disagree": 0}, "on_each_pair's_order": {"agree": 1, "disagree": 0}, "mean_difference": -18.0, "mean_absolute_difference_as_percent_of_the_mean_size": 6.6, "mean_absolute_difference_in_changes_between_members_as_percent_of_their_mean_size": 33.3}}}]}